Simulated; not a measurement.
{"formula": "Sc2FeGeC", "space_group": "P4/mmm", "property": "optical response and colour of a metal", "method": {"name": "r²SCAN", "program": "dft", "known_error": "In our tests on 21 metals, its reflectance near 633 nm missed the measured one by 4 percentage points in the median, but by 19 to 28 in copper, TiN and AuAl₂, and in an earlier test by 38 in VN."}, "notes": ["The spectrum is that of independent particles, without local fields or spin–orbit coupling. The free electrons' damping isn't calculated, but taken as 0.1 eV. The transitions between bands are smeared by 0.1 eV, and their lifetimes, which would smooth peaks and dips, are left out.", "A reflectance is a flat surface's at normal incidence, and the colour is that of its mirror reflection in daylight. They and ε are means over polarisations. The film is free-standing and has that mean ε, and the sunlight is AM1.5G. The sphere is far smaller than the wavelength, and a value for a range is a mean over photon energy.", "These are the figures of the magnetic order that is given, and can change much with that order. The plasma energy and colour can be far off if the moments are false.", "The lowest plasmon is taken as the first energy at which ε₁ rises through zero with an ε₂ under 2, or under 5 if that zero is sharp. The strongest peak of energy loss can lie far higher. Over 8 eV ε₁ often grazes zero, so the plasmon can be many eV wide, and another zero could have counted. Its energy hasn't been tested against measurement.", "The remaining notes are on the crystal's structure and ground state.", "r²SCAN puts the magnetic metals Cr, Fe and Co too low in energy beside many of their compounds, so one that has been made can seem unstable, most of all where that element is among its competing phases.", "r²SCAN can give a metal moments that are too large, or that the real one lacks, and can choose the wrong order."], "structure": {"cell": {"a": 4.517, "c": 3.787}, "sites": [["Sc", "2e", 0, 0.5, 0.5], ["Fe", "1a", 0, 0, 0], ["Ge", "1c", 0.5, 0.5, 0], ["C", "1b", 0, 0, 0.5]], "relaxed_in": "r²SCAN", "starting_structure": "a calculated one from the Alexandria database"}, "values": {"unscreened_plasma_energy_of_free_electrons_eV": 2.85, "polarisation_of_plasmon_and_onset": "across c", "lowest_plasmon_eV": 15.92, "interband_onset_eV": null, "reflectance_percent": {"450 nm": 45, "550 nm": 44, "633 nm": 45, "650 nm": 46}, "permittivity_at_633_nm": {"ε1": 3.7, "ε2": 14}, "interband_ε2": {"0.5 eV": 53, "0.75 eV": 37, "1 eV": 22, "1.25 eV": 22, "1.5 eV": 19, "2 eV": 14, "3 eV": 15, "5 eV": 8.2}, "colour_CIELAB": {"L*": 73, "a*": 0, "b*": -1, "C*": 1}, "sunlight_absorbed_by_an_opaque_piece_percent": 49, "daylight_through_a_10_nm_film_percent": 30, "width_of_hyperbolic_range_eV": null, "absorption_of_a_small_sphere_in_water_um2_per_um3": {"400 to 700 nm": 14, "700 to 1350 nm": 6.5}, "mean_interband_ε2_from_800_to_2500_nm": 29}, "ground_state": {"method": "r²SCAN", "program": "dft", "energy_above_hull_meV_per_atom": 28, "magnetic_order": "antiferromagnetic"}, "notes_on_the_results": {"notes": ["The free electrons' plasma energy is 2.85 eV (3.0 across c and 2.5 along c). The plasmon is given for light polarised across c, where the crystal conducts best. That polarisation's ε₁ first rises through zero at 1.01 eV, but with an ε₂ of 23 that is too damped to count as a plasmon. The lowest zero that is sharp, or has little loss, is the plasmon at 15.92 eV.", "For light polarised across c, the ε₂ of the transitions between bands is already over 1 at 0.3 eV, the lowest energy that is looked at, so no onset is given. A clear window, in which it stays under 1 just above the plasmon, is looked for only where the plasmon lies under 5 eV.", "At 633 nm, depending on the polarisation, the reflectance runs from 41 to 48%, a contrast of 7 points.", "The absorption of a small sphere of it in water has no strong, clear peak between 0.5 and 5 eV, but rises to 63 μm² per μm³ by 5 eV. The sphere's plasmon needs ε₁ near −3.5 and a small ε₂.", "From 3.20 eV to 4.00 eV, ε₁ is negative for one polarisation and positive for another, and that is the widest of several such stretches. But to count as hyperbolic it has to be larger in size than ε₂ in both, and no such range is 0.05 eV wide. Within that stretch it comes nearest at 3.58 eV, where ε is 0.82 + 12i across c and −1.2 + 13i along c.", "The order of its spins splits polarisations that the structure makes alike, so its contrast between polarisations and any hyperbolic range may owe something to that order, and aren't given as values."]}, "run_times": {"this_property": ["r²SCAN single point with independent-particle optics (10 atoms, 588 k-points, 294-point k-mesh for the optics, 135 bands, k·p interpolation between the k-points, spin-polarised): 48 s on 16 vCPUs (AMD EPYC)."]}}